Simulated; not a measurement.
{"material": "amorphous Si₈₆Ca₁₄ oxynitride with 25% N", "nominal_atomic_percent": {"Ca": 5.28, "N": 15.58, "O": 46.73, "Si": 32.41}, "how_its_cells_were_made": "The learned potential PET-MAD-S 1.6 cooled 6 melts of about 102 atoms (starting temperature 3700 to 4200 K) at 82 to 93 K/ps, with its pressure corrected to DFT's, to 45% of their starting temperature, and then to 300 K in a few ps. VASP, in r²SCAN+rVV10 without spin, then relaxed each glass's atoms and volume at 0 K. Springs kept the hot anions from pairing. So fast a quench leaves more disorder than a real glass has, and the composition may really crystallise or unmix.", "cell": "Number 6 of 6. One cell's values scatter about the glass's.", "atoms_in_the_cell": {"Ca": 5, "N": 16, "O": 47, "Si": 33}, "structure": {"method": "A learned potential's quench, last relaxed in r²SCAN+rVV10 by our DFT code.", "cubic_cell_side_angstrom": 11.143, "positions_angstrom": {"Ca": [[8.8, 2.53, 8.79], [4.28, 5.84, 10.36], [10.84, 7.1, 6.68], [0.87, 4.01, 0.05], [8.9, 9.45, 4.06]], "N": [[10.04, 2.69, 6.61], [7.94, 6.75, 9.42], [1.46, 8.65, 6.9], [4.99, 10.93, 0.8], [7.34, 5.46, 4.25], [4.15, 4.39, 8.11], [4.65, 5.14, 5.39], [5.54, 2.71, 6.29], [5.7, 3.78, 3.57], [1.67, 5.63, 9.56], [1.59, 9.28, 4.18], [9.5, 8.66, 0.09], [10.57, 6.37, 11.1], [3.16, 6.53, 7.46], [10.34, 7.57, 2.72], [3.26, 0.28, 3.05]], "O": [[4.19, 8.97, 7.44], [2.87, 10.47, 10.36], [6.9, 4.39, 8.19], [0.96, 0.05, 5.96], [2.75, 7.16, 2.72], [3.5, 2.59, 4.46], [8.26, 2.89, 4.43], [4.32, 7.46, 0.58], [4.51, 9.05, 2.79], [5.1, 10.75, 9.2], [5.57, 11.08, 6.69], [3.47, 7.75, 5.23], [1.82, 2.8, 2.49], [0.75, 3.35, 4.82], [7.85, 7.94, 5.03], [10.44, 2.47, 2.62], [9.55, 0.74, 4.37], [9.44, 0.17, 10.17], [4.09, 1.76, 10.4], [6.21, 11.11, 2.86], [11.11, 2.22, 10.16], [1.42, 8.25, 10.55], [7.52, 10.31, 0.55], [3.08, 0.23, 7.62], [4.25, 2.35, 1.83], [7.89, 1.16, 6.39], [7.84, 3.97, 1.98], [1.09, 4.65, 7.11], [0.64, 0.32, 3.02], [5.88, 6.57, 7.49], [10.64, 7.46, 8.91], [10.39, 9.11, 5.58], [1.57, 2.24, 7.16], [0.48, 10.78, 11.11], [8.42, 6.07, 6.82], [1.07, 6.66, 4.58], [7.12, 1.7, 0.96], [8.34, 3.53, 10.58], [6.32, 1.98, 8.41], [0.16, 4.91, 2.78], [1.97, 9.58, 1.59], [5.75, 3.75, 0.15], [5.25, 6.57, 2.92], [0.54, 0.2, 8.55], [9.85, 5.98, 4.82], [9.54, 11.02, 1.83], [3.16, 4.08, 0.12]], "Si": [[9.11, 10.34, 0.33], [8.28, 6.44, 5.2], [11.05, 0.65, 9.97], [2.26, 7.72, 4.15], [0.69, 6.91, 9.97], [7.34, 6.02, 8.06], [4.57, 5.74, 6.99], [2.99, 8.08, 6.79], [9.04, 1.94, 5.49], [3.19, 2.01, 2.98], [4.65, 10.6, 2.45], [4.23, 7.57, 2.14], [10.29, 0.87, 2.91], [6.34, 1.33, 6.85], [4.26, 0.13, 10.48], [5.59, 3.42, 7.89], [6.56, 0.25, 1.25], [10.23, 7.54, 1.12], [1.71, 9.72, 0.02], [4.79, 3.43, 4.96], [0.48, 3.22, 6.44], [0.77, 9.59, 5.7], [10.92, 6.29, 3.63], [7.4, 3.91, 3.53], [1.86, 10.41, 2.99], [1.55, 0.64, 7.35], [7.31, 3.29, 0.59], [4.28, 2.99, 0.34], [0.5, 3.39, 3.26], [2.35, 5.17, 8.09], [4.44, 10.51, 7.74], [5.65, 5.5, 4.02], [9.35, 7.3, 9.99]]}}, "density": {"method": "The volume that VASP's r²SCAN+rVV10 gave after the learned potential's quench.", "known_error": "It was 4% from the measured density (root mean square) in 45 oxide glasses and dense films.", "g_per_cm3": 2.52}, "thermal_conductivity": {"method": "Calculated by the harmonic theory of Allen and Feldman, in r²SCAN+rVV10 without spin, by our plane-wave PAW DFT code. That relaxed the cell's atoms again at its volume, to 0.003 eV/Å, and found its force constants by perturbation theory, at 500 eV and Γ. They were interpolated to 4×4×4 wavevectors, with the long-ranged forces of the Born charges. A mode's diffusivity sums its couplings to the others by the heat flux, and we gave that sum's delta function a Gaussian's standard deviation of 1.5 meV, which is four spacings of the lower half of the modes. The modes have Bose–Einstein statistics, and the structure is frozen at every temperature. Anharmonicity, the long free paths of sound waves, any electrons' heat and a film's interfaces are left out.", "known_error": "It usually reads low, and it failed its check on films. For about 55 bulk oxide glasses at room temperature, it gave a median 0.8 of the measured value, and 0.65 to 1.1 for eight in ten. About a quarter of those were measured as diffusivities, which we multiplied by our own heat capacities. For 19 oxide and nitride films the median was 0.8 too, but that range was 0.5 to 1.6, and it predicted the changes between one laboratory's films no better than assuming none. In–Zn and In–Ga–Zn oxides read 0.45 to 0.75, and no oxide of Hf or Zr could be checked. Other temperatures are nearly unchecked, and the cold values can be much lower still, as Si₃N₄'s was at 100 K.", "at_300_k_w_per_m_k": 0.892, "along_x_y_and_z_at_300_k_w_per_m_k": [0.939, 0.917, 0.818], "by_temperature_w_per_m_k": {"100 K": 0.421, "150 K": 0.601, "200 K": 0.728, "250 K": 0.821, "300 K": 0.892, "400 K": 0.989, "500 K": 1.05, "600 K": 1.09}}, "dielectric_response": {"method": "Perturbation theory in r²SCAN+rVV10 by our DFT code, on a shifted 2×2×2 mesh, with the ions' part from the harmonic modes at Γ. One soft mode can dominate that part in a cell.", "known_error": "These weren't themselves checked against measurements. In 356 oxide cells both constants were a median 2% above those of a method in VASP, whose static constant erred by about 25% against measured oxides. That one was 1.6 to 1.8 times too high for five of nine films with much La or Zr, and only 0.4 to 0.6 of the four highest measured constants, those of Nb₂O₅, SrTa₂O₆, LaLuO₃ and a bismuth borate.", "electronic_dielectric_constant": 2.66, "static_dielectric_constant": 6.3, "mean_born_charges_e": {"Ca": 2.38, "N": -2.03, "O": -1.76, "Si": 3.13}}, "run_times": ["r²SCAN+rVV10 relaxation, perturbation theory with a field and Allen–Feldman sums in our DFT code (101 atoms): 410 s on 16 vCPUs (AMD EPYC)."]}